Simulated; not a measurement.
{"material": "amorphous Si₁O₁.₂₂N₀.₅₂ on InAlAs₂", "family": "amorphous insulators on silicon, germanium and other cubic channels", "design": {"channel": "InAlAs2", "host": "Si", "guest": null, "share": 0.2, "nitrogen": 0.3}, "what": "one periodic stack of amorphous Si₁O₁.₂₂N₀.₅₂ and InAlAs₂(001), with two interfaces", "formula": "Al24In24As40N36O82Si62", "method": "A stack is periodic, with two abrupt interfaces on InAlAs₂(001), and has no native oxide, interlayer, hydrogen or fixed charge. Both of the channel's faces end in Al and In. The insulator has just enough extra anions to take the electrons of the faces' cut bonds. The channel is an unstrained, ordered cell of eight atoms, and not a random alloy. The insulator was melted and quenched between the faces by the learned potential PET-MAD, with every mass set to 25 u, under restraints that keep the channel whole, its back bonds free of anions, the anions apart and the film unpolarised. Then r²SCAN relaxed it for up to about eight steps at one k-point, with the channel's inner planes held, and lined up the two sides by the potentials at their atoms. The insulator's edges are medians over 6 cells of the glass alone, which PET-MAD quenched and r²SCAN relaxed. They are from PBE0 with 1/ε∞ of exact exchange, in one snapshot of PET-MAD's zero-point and 300 K vibrations. The channel's edges are HSE06's at r²SCAN's lattice, with the valence edge raised as spin–orbit coupling raises r²SCAN's. The code is our DFT code, but for the channel's lattice and spin–orbit shift and the glass's ε∞, which are VASP's.", "check_against_measurements": {"summary": "This method failed its check, against internal photoemission from one group on 12 channels and photoemission from seven groups on silicon. Between channels, a change in the insulator's conduction edge over the channel's valence edge was 0.68 eV off (root mean square), where 0.5 was allowed and predicting no change gives 0.70. A change of insulator was 0.69 eV off for electrons, against 0.64, and 0.87 for holes, against 0.92. Without silica, both were about twice as far off as predicting no change. Against internal photoemission, the conduction edges of insulators other than silica lay 0.5 eV too low on silicon, on average, and 0.5 eV too high on germanium. Barriers for holes were 0.7 eV too high on average, and Al₂O₃'s and HfO₂'s on silicon 0.9 to 2.3 eV too high. Nine of the alloy channels weren't compared, SiGe among them. The channel's gap, which the barrier for electrons subtracts, is unchecked, as are the density, the permittivity and the bonds.", "properties": {}}, "caveats": ["The potential feels no long-range field, and it sets where the ions near the interface end up, and so the interface's dipole. Melting eight pairs again in r²SCAN moved their mean barriers by up to 0.7 eV, and the standard errors leave that out.", "A stack has a gap if r²SCAN gives it over 0.3 eV at its one k-point. The others are averaged in, and the mean is unsound if they are the majority.", "By our own rule, a cell is partly crystallised if its cations' strongest Bragg peak is over half a perfect crystal's. Glassy ones have 0.15 to 0.4 of it, and some lie between.", "The hybrid's gaps of these glasses can miss those of real films by about 2 eV either way. Silica's is 9.9 eV against a measured 8.9 (Afanas'ev and Stesmans, 2000)."], "this_stack": {"electron_barrier_ev": 2.762, "hole_barrier_ev": 2.45, "r2scan_gap_at_one_k_point_ev": 0.934}, "mean_of_all_stacks": {"electron_barrier_ev": 2.611, "hole_barrier_ev": 2.604, "percent_with_a_gap": 90.0}, "partly_crystallised": false, "strongest_bragg_peak_of_the_cations": 0.16, "mean_atom_of_the_channel_faces": {"bonds_to_insulator_anions": 2.062, "bonds_to_insulator_cations": 0.25, "bonds_along_the_face": 0.0, "share_with_under_four_bonds": 0.062}, "largest_force_left_ev_angstrom": 0.074, "quench_ps": 13.8, "structure_from_learned_potential": {"lattice_angstrom": [[11.771, 0.0, 0.0], [0.0, 11.771, 0.0], [0.0, 0.0, 33.034]], "sites_fractional": [["Al", 0.0113, 0.0257, 0.442], ["In", 0.2434, 0.2523, 0.447], ["Al", 0.0285, 0.5367, 0.431], ["In", 0.2587, 0.7433, 0.4441], ["Al", 0.4864, 0.944, 0.4602], ["In", 0.7585, 0.2574, 0.4591], ["Al", 0.5326, 0.5444, 0.4502], ["In", 0.7493, 0.7199, 0.422], ["As", 0.1087, 0.3665, 0.3979], ["As", 0.386, 0.1192, 0.4072], ["As", 0.112, 0.8732, 0.4047], ["As", 0.3947, 0.6251, 0.3995], ["As", 0.6099, 0.3711, 0.41], ["As", 0.8743, 0.1331, 0.4034], ["As", 0.6067, 0.8805, 0.4001], ["As", 0.8973, 0.6172, 0.3819], ["Al", 0.9945, 0.2466, 0.3552], ["In", 0.2546, 0.007, 0.358], ["Al", 0.0088, 0.7607, 0.352], ["In", 0.2497, 0.4958, 0.3566], ["Al", 0.4952, 0.2483, 0.3609], ["In", 0.7471, 0.0027, 0.3569], ["Al", 0.4999, 0.7546, 0.355], ["In", 0.7348, 0.4789, 0.3557], ["As", 0.1142, 0.125, 0.3118], ["As", 0.3858, 0.375, 0.3118], ["As", 0.1142, 0.625, 0.3118], ["As", 0.3858, 0.875, 0.3118], ["As", 0.6142, 0.125, 0.3118], ["As", 0.8858, 0.375, 0.3118], ["As", 0.6142, 0.625, 0.3118], ["As", 0.8858, 0.875, 0.3118], ["Al", 0.0, 0.0, 0.2672], ["In", 0.25, 0.25, 0.2672], ["Al", 0.0, 0.5, 0.2672], ["In", 0.25, 0.75, 0.2672], ["Al", 0.5, 0.0, 0.2672], ["In", 0.75, 0.25, 0.2672], ["Al", 0.5, 0.5, 0.2672], ["In", 0.75, 0.75, 0.2672], ["As", 0.1142, 0.375, 0.2227], ["As", 0.3858, 0.125, 0.2227], ["As", 0.1142, 0.875, 0.2227], ["As", 0.3858, 0.625, 0.2227], ["As", 0.6142, 0.375, 0.2227], ["As", 0.8858, 0.125, 0.2227], ["As", 0.6142, 0.875, 0.2227], ["As", 0.8858, 0.625, 0.2227], ["Al", 0.0, 0.25, 0.1782], ["In", 0.25, 0.0, 0.1782], ["Al", 0.0, 0.75, 0.1782], ["In", 0.25, 0.5, 0.1782], ["Al", 0.5, 0.25, 0.1782], ["In", 0.75, 0.0, 0.1782], ["Al", 0.5, 0.75, 0.1782], ["In", 0.75, 0.5, 0.1782], ["As", 0.1142, 0.125, 0.1336], ["As", 0.3858, 0.375, 0.1336], ["As", 0.1142, 0.625, 0.1336], ["As", 0.3858, 0.875, 0.1336], ["As", 0.6142, 0.125, 0.1336], ["As", 0.8858, 0.375, 0.1336], ["As", 0.6142, 0.625, 0.1336], ["As", 0.8858, 0.875, 0.1336], ["Al", 0.9975, 0.0086, 0.092], ["In", 0.2612, 0.2438, 0.0838], ["Al", 0.0025, 0.5031, 0.0911], ["In", 0.2529, 0.7469, 0.0903], ["Al", 0.5064, 0.9959, 0.0881], ["In", 0.7522, 0.2454, 0.0894], ["Al", 0.5048, 0.4935, 0.0884], ["In", 0.7472, 0.7525, 0.0877], ["As", 0.1129, 0.3804, 0.0459], ["As", 0.4177, 0.1169, 0.0361], ["As", 0.119, 0.8889, 0.0523], ["As", 0.4007, 0.6329, 0.0468], ["As", 0.6122, 0.3584, 0.0415], ["As", 0.8947, 0.1298, 0.0447], ["As", 0.609, 0.8737, 0.0403], ["As", 0.9142, 0.6482, 0.0475], ["Al", 0.9927, 0.27, 0.9987], ["In", 0.2762, 0.969, 0.0043], ["Al", 0.007, 0.8239, 0.9954], ["In", 0.2573, 0.5091, 0.0087], ["Al", 0.5713, 0.1934, 0.9809], ["In", 0.7668, 0.9922, 0.003], ["Al", 0.4814, 0.7537, 0.9915], ["In", 0.7776, 0.4921, 0.0305], ["N", 0.1342, 0.6909, 0.8177], ["Si", 0.5991, 0.0349, 0.8325], ["Si", 0.993, 0.4824, 0.8698], ["O", 0.5602, 0.5444, 0.5547], ["Si", 0.4118, 0.8497, 0.5232], ["N", 0.2748, 0.613, 0.6086], ["O", 0.2582, 0.6353, 0.7479], ["O", 0.7664, 0.0486, 0.5914], ["O", 0.8285, 0.5281, 0.5321], ["Si", 0.2688, 0.3594, 0.6944], ["Si", 0.374, 0.5596, 0.7481], ["O", 0.3713, 0.3834, 0.9953], ["O", 0.6969, 0.719, 0.5438], ["Si", 0.7894, 0.1395, 0.7915], ["O", 0.6217, 0.0854, 0.8777], ["Si", 0.1609, 0.1285, 0.592], ["Si", 0.58, 0.7186, 0.7211], ["O", 0.5592, 0.3863, 0.7801], ["Si", 0.1765, 0.1471, 0.9424], ["O", 0.0683, 0.0079, 0.8542], ["Si", 0.2861, 0.7341, 0.6402], ["O", 0.3127, 0.3482, 0.844], ["Si", 0.8512, 0.8982, 0.5129], ["Si", 0.0888, 0.409, 0.7557], ["O", 0.1963, 0.7442, 0.8994], ["Si", 0.3531, 0.969, 0.6124], ["Si", 0.1946, 0.8582, 0.7042], ["Si", 0.3499, 0.4786, 0.6134], ["N", 0.3694, 0.414, 0.566], ["O", 0.7768, 0.5492, 0.9643], ["Si", 0.1954, 0.0708, 0.8536], ["Si", 0.2804, 0.3081, 0.5459], ["N", 0.2928, 0.1064, 0.6137], ["N", 0.7728, 0.2872, 0.8001], ["N", 0.8584, 0.0251, 0.8955], ["Si", 0.6928, 0.3758, 0.7007], ["O", 0.7857, 0.8116, 0.4815], ["O", 0.9504, 0.9954, 0.495], ["Si", 0.016, 0.97, 0.6485], ["Si", 0.8138, 0.7834, 0.7542], ["Si", 0.7078, 0.0832, 0.5483], ["O", 0.191, 0.3671, 0.7845], ["Si", 0.5629, 0.1579, 0.6846], ["O", 0.3699, 0.9928, 0.7806], ["O", 0.4595, 0.9643, 0.6453], ["Si", 0.5924, 0.3823, 0.9213], ["Si", 0.4543, 0.0973, 0.536], ["Si", 0.0045, 0.6363, 0.8009], ["Si", 0.4748, 0.4579, 0.5326], ["O", 0.8528, 0.2154, 0.6273], ["O", 0.7498, 0.3857, 0.6573], ["O", 0.1369, 0.5106, 0.8741], ["O", 0.4092, 0.7139, 0.663], ["O", 0.9762, 0.3685, 0.8436], ["N", 0.1547, 0.2726, 0.5746], ["N", 0.377, 0.4336, 0.7238], ["Si", 0.195, 0.6516, 0.8638], ["Si", 0.8346, 0.4312, 0.9442], ["O", 0.7626, 0.7397, 0.8289], ["Si", 0.6348, 0.2677, 0.5477], ["N", 0.5083, 0.2822, 0.9408], ["Si", 0.3413, 0.2171, 0.6486], ["Si", 0.9139, 0.4841, 0.4974], ["O", 0.3521, 0.1897, 0.5379], ["Si", 0.1681, 0.4806, 0.5008], ["O", 0.6138, 0.6488, 0.6806], ["O", 0.4791, 0.6463, 0.7411], ["Si", 0.9446, 0.0632, 0.8583], ["N", 0.8086, 0.8984, 0.7305], ["Si", 0.2862, 0.45, 0.8746], ["Si", 0.3706, 0.3203, 0.9531], ["O", 0.2904, 0.9698, 0.8524], ["O", 0.5407, 0.8476, 0.7116], ["O", 0.8068, 0.1186, 0.7437], ["O", 0.0649, 0.0783, 0.6224], ["N", 0.2844, 0.2175, 0.6952], ["O", 0.2539, 0.5961, 0.955], ["O", 0.7269, 0.0295, 0.8127], ["Si", 0.6308, 0.5347, 0.8575], ["Si", 0.4518, 0.943, 0.6944], ["Si", 0.0415, 0.1028, 0.5164], ["N", 0.0378, 0.4379, 0.5221], ["Si", 0.2796, 0.2765, 0.8027], ["O", 0.9211, 0.8343, 0.547], ["Si", 0.9197, 0.293, 0.8075], ["O", 0.6881, 0.3308, 0.5869], ["Si", 0.229, 0.736, 0.7805], ["Si", 0.8463, 0.8896, 0.9222], ["N", 0.887, 0.0168, 0.6651], ["Si", 0.2406, 0.6739, 0.5628], ["Si", 0.2322, 0.7277, 0.9485], ["O", 0.8829, 0.7784, 0.8957], ["O", 0.3208, 0.9128, 0.7041], ["O", 0.7313, 0.3588, 0.9241], ["O", 0.5148, 0.9242, 0.836], ["O", 0.1617, 0.5543, 0.4576], ["O", 0.5695, 0.4205, 0.8739], ["O", 0.4808, 0.1923, 0.6465], ["O", 0.1757, 0.0184, 0.9576], ["O", 0.9531, 0.6449, 0.5894], ["Si", 0.8021, 0.3361, 0.6149], ["N", 0.7396, 0.2033, 0.5203], ["N", 0.6875, 0.7121, 0.7569], ["Si", 0.4739, 0.3376, 0.7451], ["O", 0.13, 0.0548, 0.5493], ["O", 0.4738, 0.5181, 0.6333], ["Si", 0.3817, 0.9123, 0.8204], ["O", 0.3468, 0.8013, 0.9676], ["O", 0.9244, 0.7212, 0.7734], ["N", 0.5782, 0.2885, 0.7096], ["O", 0.5703, 0.5039, 0.944], ["N", 0.3502, 0.7699, 0.81], ["O", 0.7065, 0.9068, 0.92], ["O", 0.1251, 0.7501, 0.5604], ["N", 0.573, 0.1359, 0.5614], ["Si", 0.7975, 0.0218, 0.7071], ["O", 0.741, 0.9723, 0.523], ["O", 0.0988, 0.1207, 0.4715], ["O", 0.4063, 0.9682, 0.5572], ["N", 0.5414, 0.8403, 0.5017], ["O", 0.5991, 0.7105, 0.9622], ["O", 0.1858, 0.1506, 0.8929], ["O", 0.0037, 0.8563, 0.6194], ["Si", 0.7943, 0.0939, 0.6365], ["N", 0.6918, 0.0915, 0.6742], ["O", 0.5414, 0.1185, 0.8002], ["O", 0.1946, 0.7413, 0.6778], ["O", 0.3128, 0.4009, 0.9181], ["O", 0.9494, 0.5927, 0.4709], ["O", 0.144, 0.413, 0.7109], ["N", 0.3879, 0.2392, 0.7707], ["O", 0.9371, 0.464, 0.9137], ["O", 0.0671, 0.2191, 0.9576], ["N", 0.7181, 0.6056, 0.8927], ["O", 0.0361, 0.5293, 0.7723], ["N", 0.2776, 0.8536, 0.6137], ["Si", 0.871, 0.5387, 0.5786], ["O", 0.7493, 0.5667, 0.6006], ["N", 0.6836, 0.1064, 0.9598], ["O", 0.3888, 0.5361, 0.796], ["N", 0.9388, 0.6009, 0.8472], ["O", 0.0967, 0.9411, 0.6871], ["O", 0.5726, 0.706, 0.6071], ["O", 0.3482, 0.7439, 0.5425], ["O", 0.5513, 0.3457, 0.5216], ["N", 0.9173, 0.4006, 0.5909], ["Si", 0.6983, 0.4069, 0.7815], ["Si", 0.4125, 0.6404, 0.827], ["N", 0.8893, 0.8882, 0.9702], ["N", 0.7128, 0.5194, 0.8151], ["N", 0.2425, 0.3556, 0.4991], ["O", 0.9739, 0.2103, 0.5352], ["N", 0.7489, 0.4475, 0.7367], ["O", 0.2241, 0.5731, 0.5304], ["Si", 0.0222, 0.3311, 0.5579], ["O", 0.4831, 0.0663, 0.49], ["O", 0.2945, 0.2063, 0.9566], ["Si", 0.6467, 0.6304, 0.5761], ["O", 0.1708, 0.8329, 0.7528], ["Si", 0.6708, 0.6583, 0.8038], ["O", 0.2161, 0.1588, 0.8165], ["Si", 0.5162, 0.644, 0.6456], ["Si", 0.6537, 0.7501, 0.4986], ["Si", 0.8264, 0.6807, 0.8678], ["O", 0.8695, 0.3899, 0.4665], ["Si", 0.0022, 0.7723, 0.5806], ["O", 0.8856, 0.3681, 0.9835], ["Si", 0.6623, 0.6064, 0.9413], ["N", 0.4915, 0.0691, 0.7181], ["N", 0.301, 0.3695, 0.6425], ["Si", 0.4416, 0.1037, 0.7653], ["N", 0.3264, 0.5874, 0.8649], ["O", 0.1188, 0.7692, 0.97], ["Si", 0.7059, 0.0467, 0.9142], ["N", 0.6412, 0.6442, 0.4647], ["N", 0.9186, 0.1483, 0.8194], ["N", 0.5529, 0.6475, 0.836], ["O", 0.3443, 0.882, 0.4794], ["O", 0.4412, 0.5088, 0.4892], ["O", 0.9859, 0.3194, 0.7654]]}, "structure_after_r2scan": {"lattice_angstrom": [[11.771, 0.0, 0.0], [0.0, 11.771, 0.0], [0.0, 0.0, 33.034]], "sites_fractional": [["Al", 0.0078, 0.0203, 0.4414], ["In", 0.2385, 0.246, 0.4473], ["Al", 0.0261, 0.5344, 0.4304], ["In", 0.2548, 0.7384, 0.4446], ["Al", 0.4821, 0.939, 0.4606], ["In", 0.7541, 0.253, 0.4592], ["Al", 0.5266, 0.5406, 0.4508], ["In", 0.7495, 0.7138, 0.4237], ["As", 0.1072, 0.3633, 0.3981], ["As", 0.3849, 0.1164, 0.4077], ["As", 0.1098, 0.8694, 0.4048], ["As", 0.3918, 0.6238, 0.3994], ["As", 0.6053, 0.3666, 0.4103], ["As", 0.8729, 0.1314, 0.4033], ["As", 0.6066, 0.8761, 0.401], ["As", 0.8948, 0.6148, 0.3812], ["Al", 0.9927, 0.2447, 0.3551], ["In", 0.253, 0.0049, 0.3584], ["Al", 0.0066, 0.759, 0.3522], ["In", 0.2484, 0.4941, 0.357], ["Al", 0.4928, 0.246, 0.3606], ["In", 0.7454, 0.9999, 0.3573], ["Al", 0.4991, 0.7532, 0.3553], ["In", 0.7316, 0.4751, 0.3563], ["As", 0.1142, 0.125, 0.3118], ["As", 0.3858, 0.375, 0.3118], ["As", 0.1142, 0.625, 0.3118], ["As", 0.3858, 0.875, 0.3118], ["As", 0.6142, 0.125, 0.3118], ["As", 0.8858, 0.375, 0.3118], ["As", 0.6142, 0.625, 0.3118], ["As", 0.8858, 0.875, 0.3118], ["Al", 0.0, 0.0, 0.2672], ["In", 0.25, 0.25, 0.2672], ["Al", 0.0, 0.5, 0.2672], ["In", 0.25, 0.75, 0.2672], ["Al", 0.5, 0.0, 0.2672], ["In", 0.75, 0.25, 0.2672], ["Al", 0.5, 0.5, 0.2672], ["In", 0.75, 0.75, 0.2672], ["As", 0.1142, 0.375, 0.2227], ["As", 0.3858, 0.125, 0.2227], ["As", 0.1142, 0.875, 0.2227], ["As", 0.3858, 0.625, 0.2227], ["As", 0.6142, 0.375, 0.2227], ["As", 0.8858, 0.125, 0.2227], ["As", 0.6142, 0.875, 0.2227], ["As", 0.8858, 0.625, 0.2227], ["Al", 0.0, 0.25, 0.1782], ["In", 0.25, 0.0, 0.1782], ["Al", 0.0, 0.75, 0.1782], ["In", 0.25, 0.5, 0.1782], ["Al", 0.5, 0.25, 0.1782], ["In", 0.75, 0.0, 0.1782], ["Al", 0.5, 0.75, 0.1782], ["In", 0.75, 0.5, 0.1782], ["As", 0.1142, 0.125, 0.1336], ["As", 0.3858, 0.375, 0.1336], ["As", 0.1142, 0.625, 0.1336], ["As", 0.3858, 0.875, 0.1336], ["As", 0.6142, 0.125, 0.1336], ["As", 0.8858, 0.375, 0.1336], ["As", 0.6142, 0.625, 0.1336], ["As", 0.8858, 0.875, 0.1336], ["Al", 0.9986, 0.0063, 0.0914], ["In", 0.2596, 0.2433, 0.0836], ["Al", 0.0036, 0.5013, 0.0907], ["In", 0.2527, 0.7463, 0.0905], ["Al", 0.5065, 0.9936, 0.0875], ["In", 0.7507, 0.246, 0.0891], ["Al", 0.5048, 0.4925, 0.0885], ["In", 0.7469, 0.7516, 0.0878], ["As", 0.1079, 0.3745, 0.0448], ["As", 0.4114, 0.1112, 0.0357], ["As", 0.1128, 0.8796, 0.0514], ["As", 0.3957, 0.6275, 0.0468], ["As", 0.6059, 0.3542, 0.0411], ["As", 0.8899, 0.124, 0.0445], ["As", 0.6044, 0.8655, 0.0399], ["As", 0.9099, 0.6442, 0.0468], ["Al", 0.9861, 0.2614, 0.9985], ["In", 0.2692, 0.9607, 0.0036], ["Al", 0.9966, 0.8029, 0.996], ["In", 0.2551, 0.5009, 0.0078], ["Al", 0.5613, 0.1778, 0.979], ["In", 0.7631, 0.9835, 0.0028], ["Al", 0.4725, 0.7443, 0.9908], ["In", 0.7715, 0.4876, 0.0296], ["N", 0.1199, 0.6787, 0.8175], ["Si", 0.5856, 0.0216, 0.8324], ["Si", 0.9795, 0.469, 0.8691], ["O", 0.5548, 0.5353, 0.5552], ["Si", 0.4053, 0.8436, 0.523], ["N", 0.266, 0.6065, 0.6084], ["O", 0.2434, 0.6248, 0.7476], ["O", 0.7567, 0.0374, 0.5908], ["O", 0.8259, 0.5306, 0.5319], ["Si", 0.255, 0.3493, 0.6938], ["Si", 0.3597, 0.5498, 0.7479], ["O", 0.3612, 0.3688, 0.9945], ["O", 0.687, 0.7138, 0.5449], ["Si", 0.7741, 0.1277, 0.791], ["O", 0.611, 0.0679, 0.8778], ["Si", 0.1512, 0.1216, 0.5914], ["Si", 0.5653, 0.7099, 0.7217], ["O", 0.5459, 0.3774, 0.7791], ["Si", 0.1661, 0.1333, 0.9415], ["O", 0.0555, 0.9944, 0.852], ["Si", 0.2762, 0.7267, 0.6403], ["O", 0.2973, 0.3357, 0.8439], ["Si", 0.845, 0.8926, 0.5129], ["Si", 0.0745, 0.3965, 0.7552], ["O", 0.1837, 0.7328, 0.8994], ["Si", 0.3429, 0.9611, 0.6123], ["Si", 0.1829, 0.8508, 0.7043], ["Si", 0.3395, 0.4708, 0.6133], ["N", 0.3617, 0.4075, 0.5661], ["O", 0.7663, 0.5369, 0.9636], ["Si", 0.1817, 0.0583, 0.8526], ["Si", 0.273, 0.3014, 0.5458], ["N", 0.2825, 0.0981, 0.6133], ["N", 0.7584, 0.2754, 0.7996], ["N", 0.8469, 0.008, 0.8949], ["Si", 0.6815, 0.3658, 0.6998], ["O", 0.7805, 0.8033, 0.4825], ["O", 0.9455, 0.9881, 0.4944], ["Si", 0.0063, 0.965, 0.6484], ["Si", 0.8009, 0.7739, 0.7536], ["Si", 0.7006, 0.0773, 0.5478], ["O", 0.1768, 0.3553, 0.784], ["Si", 0.5508, 0.1494, 0.6842], ["O", 0.358, 0.9818, 0.7801], ["O", 0.4488, 0.9561, 0.6455], ["Si", 0.5815, 0.3686, 0.9208], ["Si", 0.4468, 0.0908, 0.5363], ["Si", 0.9901, 0.6238, 0.8004], ["Si", 0.4669, 0.4519, 0.5326], ["O", 0.8395, 0.2076, 0.625], ["O", 0.7374, 0.3758, 0.6562], ["O", 0.1227, 0.4979, 0.8739], ["O", 0.3982, 0.7051, 0.6634], ["O", 0.9631, 0.3538, 0.8435], ["N", 0.146, 0.2651, 0.5735], ["N", 0.3627, 0.4241, 0.7234], ["Si", 0.1814, 0.6405, 0.8635], ["Si", 0.8235, 0.4179, 0.9441], ["O", 0.749, 0.7292, 0.8298], ["Si", 0.6256, 0.2616, 0.5465], ["N", 0.4973, 0.2678, 0.9398], ["Si", 0.3296, 0.2082, 0.6485], ["Si", 0.908, 0.4827, 0.4968], ["O", 0.3441, 0.1825, 0.5382], ["Si", 0.1625, 0.4748, 0.5005], ["O", 0.6009, 0.6388, 0.6818], ["O", 0.4644, 0.6384, 0.742], ["Si", 0.9311, 0.0477, 0.8571], ["N", 0.7996, 0.8865, 0.7283], ["Si", 0.2721, 0.438, 0.8744], ["Si", 0.3597, 0.3064, 0.9521], ["O", 0.2783, 0.9591, 0.852], ["O", 0.5278, 0.8392, 0.7121], ["O", 0.7923, 0.1061, 0.7434], ["O", 0.0544, 0.0729, 0.6219], ["N", 0.2732, 0.2084, 0.6948], ["O", 0.2548, 0.5857, 0.9536], ["O", 0.7114, 0.016, 0.8112], ["Si", 0.6172, 0.5212, 0.8567], ["Si", 0.44, 0.9352, 0.6947], ["Si", 0.0347, 0.0959, 0.5158], ["N", 0.0311, 0.4304, 0.5204], ["Si", 0.266, 0.2652, 0.8022], ["O", 0.9139, 0.8305, 0.5476], ["Si", 0.9052, 0.28, 0.807], ["O", 0.6788, 0.3284, 0.5849], ["Si", 0.2146, 0.7253, 0.7802], ["Si", 0.8369, 0.8734, 0.9229], ["N", 0.8765, 0.0111, 0.6645], ["Si", 0.2329, 0.669, 0.5627], ["Si", 0.2245, 0.7161, 0.9482], ["O", 0.872, 0.7614, 0.8966], ["O", 0.309, 0.9052, 0.7042], ["O", 0.7202, 0.3449, 0.9245], ["O", 0.5015, 0.9108, 0.8355], ["O", 0.1586, 0.5497, 0.4574], ["O", 0.5581, 0.4066, 0.8734], ["O", 0.469, 0.184, 0.6459], ["O", 0.1678, 0.0042, 0.9564], ["O", 0.9473, 0.6402, 0.5906], ["Si", 0.7919, 0.3301, 0.6134], ["N", 0.7312, 0.1974, 0.5197], ["N", 0.673, 0.7052, 0.7575], ["Si", 0.4602, 0.3282, 0.7443], ["O", 0.1214, 0.0469, 0.549], ["O", 0.463, 0.5092, 0.6338], ["Si", 0.3685, 0.9007, 0.8198], ["O", 0.3381, 0.793, 0.9669], ["O", 0.9106, 0.7102, 0.7733], ["N", 0.5658, 0.2798, 0.709], ["O", 0.5587, 0.4897, 0.9436], ["N", 0.3356, 0.7588, 0.81], ["O", 0.6969, 0.8904, 0.921], ["O", 0.1175, 0.7461, 0.5597], ["N", 0.5658, 0.1299, 0.5611], ["Si", 0.7858, 0.0118, 0.706], ["O", 0.7355, 0.9687, 0.5213], ["O", 0.0937, 0.1147, 0.4712], ["O", 0.3989, 0.9613, 0.5569], ["N", 0.5353, 0.8345, 0.5016], ["O", 0.5891, 0.6961, 0.9625], ["O", 0.1696, 0.137, 0.8921], ["O", 0.9966, 0.8509, 0.6197], ["Si", 0.7828, 0.0862, 0.6356], ["N", 0.6802, 0.0831, 0.6734], ["O", 0.5254, 0.1087, 0.8019], ["O", 0.1836, 0.7346, 0.6775], ["O", 0.2989, 0.3869, 0.9177], ["O", 0.9463, 0.5898, 0.47], ["O", 0.1294, 0.4013, 0.7103], ["N", 0.3748, 0.2293, 0.7703], ["O", 0.925, 0.4505, 0.9132], ["O", 0.0592, 0.2067, 0.9579], ["N", 0.7047, 0.5912, 0.8922], ["O", 0.0219, 0.517, 0.7718], ["N", 0.2693, 0.8446, 0.6129], ["Si", 0.8654, 0.5345, 0.5788], ["O", 0.7432, 0.5604, 0.6008], ["N", 0.6759, 0.0922, 0.959], ["O", 0.3738, 0.5252, 0.7957], ["N", 0.9246, 0.5869, 0.8465], ["O", 0.0868, 0.9358, 0.687], ["O", 0.5635, 0.6966, 0.608], ["O", 0.3411, 0.7369, 0.5416], ["O", 0.5408, 0.3386, 0.5204], ["N", 0.9085, 0.3942, 0.5896], ["Si", 0.6853, 0.396, 0.7806], ["Si", 0.3986, 0.6288, 0.8268], ["N", 0.8824, 0.8744, 0.9705], ["N", 0.6998, 0.5085, 0.8143], ["N", 0.2384, 0.3506, 0.4988], ["O", 0.9659, 0.2038, 0.5338], ["N", 0.7374, 0.4365, 0.736], ["O", 0.2146, 0.5675, 0.5308], ["Si", 0.0141, 0.3247, 0.5566], ["O", 0.4763, 0.061, 0.4903], ["O", 0.2854, 0.1911, 0.9551], ["Si", 0.639, 0.6229, 0.5769], ["O", 0.1581, 0.8238, 0.7527], ["Si", 0.658, 0.6482, 0.804], ["O", 0.2024, 0.1471, 0.8158], ["Si", 0.5052, 0.6348, 0.6462], ["Si", 0.6467, 0.7431, 0.4993], ["Si", 0.8131, 0.6667, 0.8678], ["O", 0.8565, 0.3911, 0.4665], ["Si", 0.9955, 0.7675, 0.5809], ["O", 0.8772, 0.3582, 0.9835], ["Si", 0.6504, 0.5922, 0.9408], ["N", 0.4808, 0.0606, 0.7184], ["N", 0.2891, 0.3617, 0.6422], ["Si", 0.4291, 0.0941, 0.7656], ["N", 0.3118, 0.5752, 0.8646], ["O", 0.1113, 0.7494, 0.9715], ["Si", 0.6969, 0.0298, 0.9138], ["N", 0.6374, 0.6376, 0.4651], ["N", 0.902, 0.1354, 0.8193], ["N", 0.539, 0.6346, 0.8357], ["O", 0.3386, 0.8777, 0.4792], ["O", 0.4342, 0.507, 0.4897], ["O", 0.9721, 0.3068, 0.7652]]}, "definitions": "The barrier for holes is the channel's valence edge less the insulator's, and that for electrons is the insulator's conduction edge less the channel's. By our own rule, the glass's valence edge passes over one filled level for every 20 anions, which in oxides usually puts it 0.2 to 0.7 eV under the highest, and with nitrogen can put it further. Its conduction edge passes over up to as many empty levels that are spread over fewer than ten atoms.", "run_times": ["r²SCAN and HSE06 on the channel's crystal in our DFT code (8 atoms): 322 s on 16 vCPUs (Intel Xeon).", "melt, quench and vibrations of the glass with PET-MAD, 6 runs (118 atoms): 2,823 to 2,901 s each on 4 vCPUs (AMD EPYC).", "r²SCAN relaxation of the glass in our DFT code, 6 runs (118 atoms): 81 to 374 s each on 16 vCPUs (AMD EPYC, Intel Xeon).", "levels of the glass in our DFT code, once with HSE06 and twice with dielectric-dependent PBE0, 6 runs (118 atoms): 159 to 203 s each on 16 vCPUs (AMD EPYC).", "melt and quench of the insulator on the channel with PET-MAD, 10 runs (268 atoms): 621 to 1,804 s each on 16 vCPUs (AMD EPYC, Intel Xeon).", "r²SCAN relaxation of the stack in our DFT code, 10 runs (268 atoms): 190 to 486 s each on 16 vCPUs (AMD EPYC, Intel Xeon)."]}